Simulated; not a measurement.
{"material": "amorphous Ga₀.₇Al₀.₃O₁.₅ on Ge", "family": "amorphous insulators on silicon, germanium and other cubic channels", "design": {"channel": "Ge", "host": "Ga", "guest": "Al", "share": 0.3, "nitrogen": 0}, "what": "one cell of amorphous Ga₀.₇Al₀.₃O₁.₅", "formula": "Al15Ga35O75", "method": "Quenched from the melt with the learned potential PET-MAD, which also gave the vibrations, and relaxed with its cell in r²SCAN (our DFT code). The gap with vibrations is from one snapshot, so its difference from the gap at rest is noisy. A gap is at Γ. It passes over one filled level for every 20 anions, and up to as many empty ones that are spread over fewer than ten atoms. The optical permittivity is from r²SCAN in VASP.", "check_against_measurements": {"summary": "This method failed its check, against internal photoemission from one group on 12 channels and photoemission from seven groups on silicon. Between channels, a change in the insulator's conduction edge over the channel's valence edge was 0.68 eV off (root mean square), where 0.5 was allowed and predicting no change gives 0.70. A change of insulator was 0.69 eV off for electrons, against 0.64, and 0.87 for holes, against 0.92. Without silica, both were about twice as far off as predicting no change. Against internal photoemission, the conduction edges of insulators other than silica lay 0.5 eV too low on silicon, on average, and 0.5 eV too high on germanium. Barriers for holes were 0.7 eV too high on average, and Al₂O₃'s and HfO₂'s on silicon 0.9 to 2.3 eV too high. Nine of the alloy channels weren't compared, SiGe among them. The channel's gap, which the barrier for electrons subtracts, is unchecked, as are the density, the permittivity and the bonds.", "properties": {}}, "caveats": ["By our own rule, a cell is partly crystallised if its cations' strongest Bragg peak is over half a perfect crystal's. Glassy ones have 0.15 to 0.4 of it, and some lie between.", "The hybrid's gaps of these glasses can miss those of real films by about 2 eV either way. Silica's is 9.9 eV against a measured 8.9 (Afanas'ev and Stesmans, 2000)."], "quench_ps": 14.1, "partly_crystallised": false, "density_g_cm3": 3.903, "optical_permittivity_zz": 2.836, "gap_ev": {"r2scan": 3.125, "hse06": 4.261, "dielectric_dependent_pbe0": 6.028, "dielectric_dependent_pbe0_with_vibrations": 5.735}, "cations": {"Al": {"anions_around": 4.333, "median_bond_angstrom": 1.789}, "Ga": {"anions_around": 4.314, "median_bond_angstrom": 1.87}}, "largest_force_left_ev_angstrom": 0.02, "structure_from_learned_potential": {"lattice_angstrom": [[11.967, 0.0, 0.0], [0.0, 11.967, 0.0], [0.0, 0.0, 11.967]], "sites_fractional": [["O", 0.7132, 0.6034, 0.8574], ["O", 0.2457, 0.6382, 0.4089], ["O", 0.5749, 0.6717, 0.568], ["O", 0.3196, 0.8682, 0.2927], ["Ga", 0.0141, 0.1048, 0.708], ["Ga", 0.6438, 0.954, 0.9661], ["Al", 0.1978, 0.7148, 0.5284], ["Ga", 0.7193, 0.0557, 0.4544], ["O", 0.3005, 0.3077, 0.6808], ["O", 0.9495, 0.7872, 0.3213], ["Ga", 0.4066, 0.6876, 0.0518], ["Ga", 0.1772, 0.2874, 0.7697], ["Ga", 0.2365, 0.8181, 0.9559], ["O", 0.6562, 0.1291, 0.3299], ["O", 0.9055, 0.3815, 0.5519], ["O", 0.2801, 0.6667, 0.9662], ["O", 0.2889, 0.429, 0.2939], ["Al", 0.7959, 0.5397, 0.7622], ["Ga", 0.1673, 0.3382, 0.0525], ["Al", 0.7848, 0.2154, 0.2807], ["O", 0.7655, 0.3947, 0.7443], ["Ga", 0.9686, 0.4941, 0.0563], ["Ga", 0.4679, 0.0188, 0.5809], ["Al", 0.8443, 0.814, 0.4231], ["O", 0.0595, 0.0137, 0.3301], ["Al", 0.3413, 0.4894, 0.1778], ["Ga", 0.6398, 0.3086, 0.7929], ["Ga", 0.5229, 0.2229, 0.4042], ["O", 0.4416, 0.3486, 0.4862], ["O", 0.6776, 0.4882, 0.5052], ["O", 0.529, 0.8945, 0.6917], ["O", 0.3721, 0.6349, 0.1952], ["O", 0.6465, 0.2859, 0.4859], ["Ga", 0.4766, 0.7758, 0.5936], ["O", 0.7939, 0.6817, 0.433], ["Ga", 0.943, 0.7026, 0.6209], ["O", 0.0428, 0.2762, 0.3971], ["O", 0.4408, 0.0967, 0.4455], ["Al", 0.4459, 0.1404, 0.9108], ["Ga", 0.5881, 0.1111, 0.1764], ["O", 0.7489, 0.9175, 0.4172], ["O", 0.0341, 0.5053, 0.3326], ["O", 0.4723, 0.9994, 0.2207], ["Ga", 0.2556, 0.0202, 0.7693], ["Ga", 0.5097, 0.455, 0.9803], ["Ga", 0.9927, 0.1244, 0.4049], ["Ga", 0.3465, 0.9432, 0.1547], ["O", 0.4806, 0.2595, 0.8368], ["Ga", 0.5885, 0.6749, 0.8769], ["O", 0.149, 0.1366, 0.769], ["O", 0.459, 0.7009, 0.7888], ["O", 0.6255, 0.0601, 0.587], ["O", 0.097, 0.8606, 0.938], ["O", 0.08, 0.6485, 0.583], ["O", 0.8787, 0.3701, 0.0181], ["O", 0.8416, 0.1502, 0.4144], ["O", 0.132, 0.7421, 0.2337], ["O", 0.491, 0.1642, 0.0492], ["Ga", 0.0633, 0.9234, 0.5603], ["O", 0.5301, 0.6084, 0.0092], ["Ga", 0.9481, 0.2254, 0.0613], ["Ga", 0.4143, 0.3788, 0.7599], ["Ga", 0.0833, 0.8679, 0.3181], ["O", 0.3705, 0.8365, 0.0483], ["O", 0.808, 0.6294, 0.6444], ["O", 0.8291, 0.3597, 0.3228], ["O", 0.0261, 0.0741, 0.5551], ["Al", 0.5676, 0.399, 0.5487], ["O", 0.9134, 0.5985, 0.1466], ["O", 0.4546, 0.8881, 0.4895], ["O", 0.3651, 0.0647, 0.6775], ["O", 0.6365, 0.3729, 0.9433], ["O", 0.1534, 0.8437, 0.4648], ["O", 0.9241, 0.214, 0.2132], ["Ga", 0.0504, 0.6036, 0.8112], ["O", 0.1853, 0.3707, 0.8966], ["O", 0.9057, 0.2024, 0.7553], ["O", 0.9439, 0.0023, 0.8046], ["Ga", 0.7784, 0.3771, 0.4649], ["Al", 0.8263, 0.1018, 0.8432], ["O", 0.5729, 0.8198, 0.9292], ["O", 0.4553, 0.4139, 0.1185], ["Al", 0.7063, 0.6307, 0.5317], ["O", 0.7382, 0.9722, 0.8437], ["O", 0.983, 0.7398, 0.7724], ["O", 0.0488, 0.383, 0.1458], ["O", 0.9411, 0.5022, 0.7728], ["Ga", 0.3383, 0.6224, 0.7247], ["Ga", 0.9122, 0.3518, 0.7121], ["Al", 0.2287, 0.5237, 0.9292], ["O", 0.219, 0.9972, 0.1041], ["Ga", 0.4304, 0.9635, 0.3621], ["Al", 0.3194, 0.3923, 0.5595], ["Al", 0.0515, 0.3549, 0.5247], ["Al", 0.2124, 0.1173, 0.028], ["O", 0.6976, 0.2401, 0.1595], ["O", 0.2461, 0.4742, 0.0699], ["O", 0.3091, 0.8848, 0.8337], ["Ga", 0.6323, 0.0276, 0.7408], ["Al", 0.9778, 0.3529, 0.2791], ["O", 0.2702, 0.2347, 0.1051], ["O", 0.3916, 0.4754, 0.8795], ["Ga", 0.9927, 0.6487, 0.2609], ["O", 0.6692, 0.0049, 0.0996], ["O", 0.2029, 0.5778, 0.7866], ["O", 0.6936, 0.1662, 0.7901], ["O", 0.9297, 0.841, 0.5505], ["O", 0.1851, 0.4186, 0.5045], ["Al", 0.0279, 0.8784, 0.8138], ["Ga", 0.4148, 0.265, 0.1371], ["O", 0.0715, 0.5562, 0.9575], ["O", 0.0654, 0.3224, 0.6682], ["O", 0.8293, 0.1669, 0.9775], ["Ga", 0.7409, 0.2961, 0.0264], ["O", 0.5554, 0.3915, 0.6929], ["O", 0.0869, 0.1944, 0.0108], ["Ga", 0.1833, 0.4982, 0.3718], ["Ga", 0.2771, 0.7213, 0.2826], ["Ga", 0.4603, 0.8677, 0.8281], ["O", 0.3028, 0.1044, 0.9111], ["O", 0.3206, 0.7314, 0.6128], ["O", 0.5228, 0.0204, 0.8681], ["O", 0.123, 0.9241, 0.7036], ["O", 0.3777, 0.5011, 0.6402], ["O", 0.4862, 0.2249, 0.259]]}, "structure_after_r2scan": {"lattice_angstrom": [[11.876, -0.121, 0.145], [-0.121, 11.87, -0.232], [0.145, -0.232, 12.216]], "sites_fractional": [["O", 0.7048, 0.5976, 0.8528], ["O", 0.2521, 0.6407, 0.4085], ["O", 0.575, 0.6715, 0.5647], ["O", 0.3135, 0.8731, 0.293], ["Ga", 0.0152, 0.1054, 0.709], ["Ga", 0.6417, 0.9573, 0.9582], ["Al", 0.2013, 0.718, 0.5279], ["Ga", 0.7174, 0.0599, 0.4512], ["O", 0.3007, 0.3072, 0.6776], ["O", 0.9542, 0.786, 0.3345], ["Ga", 0.4026, 0.6946, 0.049], ["Ga", 0.1747, 0.2904, 0.7658], ["Ga", 0.2369, 0.8225, 0.9525], ["O", 0.658, 0.1247, 0.3243], ["O", 0.9079, 0.3785, 0.5532], ["O", 0.276, 0.6708, 0.966], ["O", 0.2898, 0.4313, 0.2847], ["Al", 0.7939, 0.5382, 0.7588], ["Ga", 0.1673, 0.3387, 0.0479], ["Al", 0.7859, 0.2139, 0.2778], ["O", 0.7636, 0.3916, 0.7402], ["Ga", 0.9703, 0.4944, 0.0632], ["Ga", 0.4675, 0.0223, 0.5767], ["Al", 0.8461, 0.8121, 0.4341], ["O", 0.0673, 0.0147, 0.335], ["Al", 0.3404, 0.4932, 0.171], ["Ga", 0.6382, 0.3066, 0.7949], ["Ga", 0.5212, 0.2235, 0.4001], ["O", 0.4434, 0.3482, 0.4856], ["O", 0.682, 0.4825, 0.5143], ["O", 0.5291, 0.8939, 0.687], ["O", 0.3719, 0.6405, 0.1892], ["O", 0.6469, 0.2795, 0.4841], ["Ga", 0.4778, 0.7779, 0.5844], ["O", 0.7946, 0.6778, 0.437], ["Ga", 0.947, 0.7008, 0.6269], ["O", 0.0448, 0.2759, 0.3957], ["O", 0.4398, 0.0971, 0.4454], ["Al", 0.4432, 0.1391, 0.9146], ["Ga", 0.5873, 0.111, 0.1734], ["O", 0.7562, 0.9195, 0.4262], ["O", 0.0377, 0.5027, 0.3368], ["O", 0.4726, 0.9993, 0.2222], ["Ga", 0.2561, 0.019, 0.7707], ["Ga", 0.5078, 0.4541, 0.9784], ["Ga", 0.9937, 0.1228, 0.4099], ["Ga", 0.3424, 0.9488, 0.1578], ["O", 0.4755, 0.2598, 0.8433], ["Ga", 0.5822, 0.673, 0.8752], ["O", 0.151, 0.1383, 0.7672], ["O", 0.4561, 0.6989, 0.789], ["O", 0.6244, 0.0622, 0.5845], ["O", 0.1001, 0.8741, 0.9347], ["O", 0.0832, 0.6487, 0.5803], ["O", 0.8782, 0.3699, 0.0232], ["O", 0.8424, 0.153, 0.4118], ["O", 0.1337, 0.7373, 0.2399], ["O", 0.4883, 0.1617, 0.0508], ["Ga", 0.0635, 0.9235, 0.5642], ["O", 0.5246, 0.611, 0.006], ["Ga", 0.9441, 0.2245, 0.0598], ["Ga", 0.4128, 0.3747, 0.7621], ["Ga", 0.0895, 0.8675, 0.3255], ["O", 0.3669, 0.8443, 0.0467], ["O", 0.8082, 0.6291, 0.6468], ["O", 0.8316, 0.3589, 0.3253], ["O", 0.0226, 0.0733, 0.5575], ["Al", 0.5694, 0.3928, 0.5529], ["O", 0.9146, 0.5967, 0.1584], ["O", 0.4569, 0.8878, 0.4836], ["O", 0.3668, 0.0636, 0.6784], ["O", 0.6376, 0.3715, 0.9448], ["O", 0.1577, 0.8461, 0.4686], ["O", 0.9247, 0.212, 0.2093], ["Ga", 0.0485, 0.6044, 0.8187], ["O", 0.1819, 0.3715, 0.8946], ["O", 0.9067, 0.2039, 0.7576], ["O", 0.9441, 0.004, 0.8047], ["Ga", 0.7825, 0.3713, 0.4671], ["Al", 0.8239, 0.1022, 0.8402], ["O", 0.5698, 0.821, 0.9232], ["O", 0.4554, 0.4149, 0.1152], ["Al", 0.7083, 0.6277, 0.5362], ["O", 0.7353, 0.9714, 0.8345], ["O", 0.9856, 0.7397, 0.7764], ["O", 0.0498, 0.3841, 0.1461], ["O", 0.9397, 0.5037, 0.7704], ["Ga", 0.3357, 0.6252, 0.7208], ["Ga", 0.9124, 0.3506, 0.7098], ["Al", 0.2287, 0.5251, 0.9276], ["O", 0.2154, 0.0037, 0.114], ["Ga", 0.4295, 0.9628, 0.3608], ["Al", 0.3218, 0.393, 0.5616], ["Al", 0.0546, 0.3547, 0.5238], ["Al", 0.2087, 0.1154, 0.0309], ["O", 0.6985, 0.2406, 0.1604], ["O", 0.2463, 0.4783, 0.065], ["O", 0.3086, 0.8815, 0.8283], ["Ga", 0.6298, 0.025, 0.7353], ["Al", 0.9815, 0.3511, 0.2797], ["O", 0.2694, 0.2389, 0.1011], ["O", 0.3908, 0.4745, 0.8801], ["Ga", 0.9942, 0.6458, 0.2715], ["O", 0.6668, 0.0049, 0.0919], ["O", 0.2017, 0.5778, 0.7884], ["O", 0.6927, 0.1648, 0.7873], ["O", 0.9295, 0.8379, 0.5599], ["O", 0.1908, 0.4188, 0.5022], ["Al", 0.029, 0.8823, 0.8146], ["Ga", 0.414, 0.2663, 0.141], ["O", 0.0681, 0.5568, 0.9594], ["O", 0.0675, 0.3222, 0.6636], ["O", 0.8246, 0.1665, 0.9744], ["Ga", 0.7376, 0.2962, 0.0281], ["O", 0.5538, 0.3798, 0.6932], ["O", 0.0849, 0.192, 0.0093], ["Ga", 0.1885, 0.4972, 0.3732], ["Ga", 0.2791, 0.7214, 0.2839], ["Ga", 0.4605, 0.8646, 0.8222], ["O", 0.299, 0.098, 0.9136], ["O", 0.3228, 0.7323, 0.6114], ["O", 0.5212, 0.0205, 0.8659], ["O", 0.1244, 0.9242, 0.7032], ["O", 0.3825, 0.5016, 0.6421], ["O", 0.4856, 0.2268, 0.2585]]}, "run_times": ["r²SCAN and HSE06 on the channel's crystal in our DFT code (8 atoms): 44 s on 16 vCPUs (Intel Xeon).", "melt, quench and vibrations of the glass with PET-MAD, 6 runs (125 atoms): 1,262 to 3,240 s each on 4 vCPUs (AMD EPYC, Intel Xeon).", "r²SCAN relaxation of the glass in our DFT code, 6 runs (125 atoms): 113 to 561 s each on 16 vCPUs (AMD EPYC, Intel Xeon).", "levels of the glass in our DFT code, once with HSE06 and twice with dielectric-dependent PBE0, 6 runs (125 atoms): 274 to 1,217 s each on 16 vCPUs (AMD EPYC, Intel Xeon).", "melt and quench of the insulator on the channel with PET-MAD, 10 runs (254 atoms): 747 to 1,841 s each on 16 vCPUs (AMD EPYC, Intel Xeon).", "r²SCAN relaxation of the stack in our DFT code, 10 runs (254 atoms): 224 to 431 s each on 16 vCPUs (AMD EPYC, Intel Xeon)."]}